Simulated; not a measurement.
{"formula": "Zr2Mn3Ir", "space_group": "R-3m", "property": "magnetic moments under pressure", "method": {"name": "r²SCAN, from cells of slightly less and more volume with the shape and atoms relaxed, at 0 K", "program": "dft", "known_error": "In our tests of r²SCAN on three strongly magnetic metals, the net moment's fall with pressure was within 12% of the measured one in two of them, but three times too small in YFe₂, and in 29 crystals whose d ln m/d ln V was 1 or more, another meta-GGA found no magnetic order in half, and typically differed by a factor of two in the rest."}, "notes": ["r²SCAN can give V, Cr or Mn moments that are too large, or that the real metal lacks, and may then make it far too soft. In one test, on ten metals in which a third or more of the atoms were of those elements and had at least 1 μB, three bulk moduli were 24 to 43% below the measured ones, and the rest within 18%.", "The values leave out spin–orbit coupling.", "The remaining notes are on the crystal's structure and ground state.", "r²SCAN can give a metal moments that are too large, or that the real one lacks, and can choose the wrong order.", "r²SCAN's large moments on Mn made several metals' volumes over 5% too large in our tests."], "caution": "The crystal's structure or ground state is in some doubt; see the notes after the results.", "values": {"log_moment_slope_with_log_volume": 1.43, "hydrostatic_bulk_modulus_GPa": 127}, "structure": {"cell": {"a": 5.131, "c": 12.894}, "sites": [["Zr", "6c", 0, 0, 0.3746], ["Mn", "9d", 0.5, 0, 0.5], ["Ir", "3a", 0, 0, 0]], "relaxed_in": "r²SCAN", "starting_structure": "a calculated one from the Alexandria database"}, "ground_state": {"method": "r²SCAN", "program": "dft", "energy_above_hull_meV_per_atom": 0, "magnetic_order": "ferrimagnetic", "kind_of_order_is_decided_in_this_method": false}, "notes_on_the_results": {"notes": ["With 2% less and more volume (steps of 0.02 in ln V), and the shape and atoms relaxed, in the same magnetic order, the pressure changes by +2.64 and −2.45 GPa, which is a bulk modulus of 127 GPa. Each 1% of volume changes a by 0.37% and c by 0.27%.", "The integral of the spin density's size, which is 1.90 μB per atom, changes by −2.93% when squeezed and by +2.79% when stretched, so d ln m/d ln V is 1.43. The net moment changes by −0.011 and −0.001 μB per formula unit.", "The remaining notes are on the crystal's structure and ground state.", "The magnetic order is undecided, since the lowest states are too close to rank with confidence.", "In its magnetic order, a distortion strains the crystal by up to 1.7%, which is averaged out in the structure that is given."]}, "run_times": {"this_property": ["r²SCAN relaxation in a fixed cell, 7 runs (6 atoms, 945 k-points, spin-polarised): from 22 s (2 steps) to 36 s (3 steps) on 16 vCPUs (AMD EPYC), summing to 3.5 min."]}}